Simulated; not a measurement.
{"formula": "CdInSbTe", "space_group": "R3m", "property": "spin–orbit splittings at the band edges", "method": {"name": "r²SCAN with spin–orbit coupling", "program": "dft", "known_error": "In our tests on 11 semiconductors with no atom heavier than tellurium, r²SCAN's split-off energies were typically 5% under the measured ones (in Carrier and Wei, arXiv:cond-mat/0403409), while its gaps are usually too narrow, and its spin splittings have had only one test against measurement (Sakano et al., arXiv:1205.3005)."}, "notes": ["The bands, and so the gap, were made self-consistent with spin–orbit coupling, with no atom moved.", "Coordinates of k are in the reciprocal axes of the conventional cell.", "The remaining notes are on the crystal's structure and ground state.", "The ground state's two gaps alone don't show whether spin–orbit coupling has inverted the bands.", "Without spin–orbit coupling, a narrow gap in r²SCAN+rVV10 of a compound of Sb, Te, Hg or Tl can be too wide as well as too narrow.", "With spin–orbit coupling a gap in r²SCAN+rVV10 is usually too narrow, unless the bands are inverted, so it needn't be nearer the real one than the gap without."], "caution": "Some of these results are doubtful; see the notes after them.", "structure": {"cell": {"a": 4.605, "c": 22.667}, "sites": [["Cd", "3a", 0, 0, 0], ["In", "3a", 0, 0, 0.4961], ["Sb", "3a", 0, 0, 0.123], ["Te", "3a", 0, 0, 0.6218]], "relaxed_in": "r²SCAN+rVV10", "starting_structure": "a calculated one, made by putting other elements into a structure from the Materials Project or the Crystallography Open Database and relaxing it with the learned potential PET-OMat"}, "values": {"r²SCAN_gap_without_the_coupling_eV": 0.54, "r²SCAN_gap_with_the_coupling_eV": 0.31, "valence_top_at": "near k = (0, 0, 0.01)", "conduction_bottom_at": "Γ", "valence_split_off_energy_eV": 0.7, "valence_spin_splitting_meV": 0, "valence_spin_splitting_coefficient_α_eV_Å": "under 0.05", "conduction_spin_splitting_meV": 7, "conduction_spin_splitting_coefficient_α_eV_Å": 0.92}, "ground_state": {"method": "r²SCAN+rVV10", "program": "dft", "energy_above_hull_meV_per_atom": 17, "magnetic_order": "none"}, "notes_on_the_results": {"notes": ["In so narrow a gap the coupling may have inverted the bands, which this calculation doesn't check.", "r²SCAN's gap with the coupling, 0.31 eV, is well under HSE06's with spin–orbit coupling, 0.55, which can make the spin splittings many times too large.", "Without the coupling, the valence edge at Γ has three levels within 135 meV. With it, the second pair of levels there lies 107 meV lower than the first, and the third 761 meV lower. That fits one threefold level which the crystal field has split, with a split-off energy of 698 meV, though the levels' orbitals weren't examined.", "Without the coupling, the conduction edge isn't a threefold level that lies clear of the other bands, so it gets no split-off energy.", "Spins at the valence edge: the band's two branches lie within 1 meV of each other. Near Γ they have no splitting that is linear in k, or one with a coefficient under 0.05 eV Å.", "Spins at the conduction edge: the band's two branches lie 6.5 meV apart. The edge lies 0.004 Å⁻¹ from Γ, where time reversal makes them meet, and 1.6 meV lower than the band there. Near Γ they part by 2αk, with a linear coefficient α of 0.92 eV Å across [0 0 1] and next to nothing along it. The spins circle round the point at right angles to k, in Rashba's pattern. Their component along any one axis makes up at most 50% of their squared length, with each direction of k weighted by its splitting squared."]}, "run_times": {"this_property": ["r²SCAN single point, 2 runs (4 atoms): 2 s (64 k-points) and 7 s (256 k-points) on 4 vCPUs (Intel Xeon 6975P-C).", "r²SCAN single point with band energies, 2 runs (4 atoms, 196 k-points): 7 s (bands at 3 k-points) and 15 s (bands at 98 k-points) on 4 vCPUs (Intel Xeon).", "r²SCAN+SOC single point with band energies (4 atoms, 108 k-points, with a search for the band edges): 26 s on 16 vCPUs (AMD EPYC).", "Together these used 9.0 vCPU-minutes."]}}